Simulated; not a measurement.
{"formula": "SrAl2Sb2O7", "space_group": "R32", "property": "point defect", "of": {"defect": "Sb vacancy"}, "method": {"name": "r²SCAN supercell at one k-point, searched from several starting structures in PBEsol, corrected for its size, and set against HSE06's band edges", "program": "VASP 6.6.1, with our DFT code for the band edges and the permittivity, and pydefect 0.10.1 for the correction"}, "notes": ["Charges from +3 to −3 were calculated, in a supercell of 48 atoms whose images lie 9.9 Å apart. There, at one mean-value k-point, away from Γ, VASP relaxed 31 defect structures with PBEsol, and then, with r²SCAN, the best at each charge that the defect held. A relaxation stops, often at its first step in the second functional, once it is predicted to gain under 4 meV more in the first or 8 meV in the second, and that gain is counted. One that runs out of steps may have up to 50 meV left. The size correction (after Kumagai and Oba) uses a static permittivity of 6.0 to 8.8 by axis.", "Only the nearest neighbours are listed, so longer bonds may be left out.", "The remaining notes are on the crystal's structure and ground state.", "The gap in r²SCAN is typically 20 to 30% too narrow, by our tests."], "caution": "Some of these results are doubtful; see the notes after them.", "structure": {"cell": {"a": 5.36, "c": 23.355}, "sites": [["Sr", "3a", 0, 0, 0], ["Al", "6c", 0, 0, 0.4263], ["Sb", "6c", 0, 0, 0.2214], ["O", "3b", 0, 0, 0.5], ["O", "18f", -0.0002, 0.613, 0.0672]], "relaxed_in": "r²SCAN", "starting_structure": "a calculated one, made by putting other elements into a structure from the Materials Project or the Crystallography Open Database and relaxing it with the learned potential PET-OMat"}, "values": {"stable_charges": null, "transition_levels": null, "formation_energy_with_fermi_level_at_valence_band_top_eV": null, "formation_energy_with_fermi_level_in_mid_gap_eV": null}, "ground_state": {"method": "r²SCAN", "program": "our DFT code", "energy_above_hull_meV_per_atom": 25, "magnetic_order": "none"}, "notes_on_the_results": {"notes": ["The band edges are HSE06's, by our DFT code, 4.4 eV apart. Aligned by the mean electrostatic potential, HSE06's valence-band top lies 0.45 eV below r²SCAN's, and its conduction-band bottom 0.22 eV above r²SCAN's, whose gap is 3.71 eV with the supercell's settings. These values leave out spin–orbit coupling, which hardly changes the ground state's gap. Unless it is said below, a deep level stays put while those edges move, so its depth changes by that edge's shift.", "The defect's levels aren't settled, since at a charge of +3 and −3 the whole cell rearranged. Started from the same rearrangement, the perfect supercell gains nothing that matters in PBEsol, so the rearrangement is the defect's own, and reaches too far for this cell.", "The study goes on without counting those runs of the defect, so none of the numbers below is settled. That leaves no calculated state at a charge of +3 and −3, though one there may be stable. It may lie far lower, so any formation energy below may be far too high, and any charge beyond those that were calculated is a guess. As the Fermi level rises through the gap, the defect's charge goes from +2 to +1, then 0, then −1, then −2. (+2/+1) lies 0.11 eV above the valence-band top and 4.27 eV below the conduction-band bottom. (+1/0) lies 1.27 eV above the valence-band top and 3.10 eV below the conduction-band bottom. (0/−1) lies 1.60 eV above the valence-band top and 2.78 eV below the conduction-band bottom. (−1/−2) lies 1.71 eV above the valence-band top and 2.66 eV below the conduction-band bottom.", "At a charge of −2, with one unpaired electron and 89% of the atoms' spin on two O, one O atom nearby moves 1.2 Å away from the site, and then has 1 Al at 1.72 Å and 1 Sr at 2.38 Å, while 2 other O atoms move 0.6 Å. At a charge of −1, one O atom nearby moves 1.5 Å, and then has 1 O at 1.50 Å, while 2 other O atoms move 1.1 to 1.3 Å. At a charge of 0, with one unpaired electron and 82% of the atoms' spin on two O, one O atom nearby moves 1.7 Å, into the empty site, and then has 1 O at 1.43 Å, while one other O atom moves 1.3 Å towards the site. At a charge of +1, one O atom nearby moves 2.0 Å, into the empty site, and then has 2 O at 1.44 to 1.51 Å. At a charge of +2, with one unpaired electron and 70% of the atoms' spin on three O, one O atom nearby moves 2.1 Å, into the empty site, and then has 2 O at 1.38 to 1.41 Å.", "Formation energy, not settled: 6.80 eV with the Fermi level in mid-gap (6.48 eV at the valence-band top and 2.42 eV at the conduction-band bottom), under the conditions of growth that favour the defect most, with a chemical potential, counted from the element at 0 K, of −0.12 eV for Sb, in equilibrium with solid AlSbO₃ from Alexandria, solid SrAl₁₂O₁₉ from the Materials Project, solid SrSb₂O₄ (structure by analogy) and solid Sr₂Sb₂O₇ from the Materials Project. Under the conditions that favour it least, it costs 0.12 eV more. These energies put the crystal 25 meV per atom above its competing phases of other formulas, which is within the functional's error, so it is taken as level with them, which narrows the chemical potentials' range or fixes them.", "At a charge of −1 the defect can capture an electron from the conduction-band bottom, which frees 2.66 eV. Its luminescence isn't settled, since with the atoms held the charge of −2 didn't stay on the defect, so these numbers are only for information. The atoms then move, by 12.4 amu^½ Å in mass-weighted distance, and give 3.25 eV to phonons, which is more than that, so it gives off no light. Of that relaxation, 0.11 eV is the correction for the cell's size, mostly for the ions' polarisation beyond it. The motion and its forces are only those within the cell. By the forces that set off that motion, the phonons' mean energy is 24 meV, and so the Huang–Rhys factor is 134. The two states' parabolas cross 0.03 eV up, which is the classical barrier to capture without light. Any error in HSE06's gap passes into these energies.", "At a charge of +3, +2, +1, 0, −1, −2 and −3 at least one starting structure didn't settle, or rearranged the whole cell, and is left out. At a charge of −1 or above, the vacancy's holes can bond the anions around it in many ways. So further starting structures brought those anions together, or moved one towards the empty site. The most promising new structures, if any, were also relaxed in r²SCAN, and count where it finds them clearly lower. A still lower one isn't ruled out. That near the valence-band top, and at so high a charge, (+2/+1) may not lie in the gap at all, given the error of the correction for the cell's size.", "These further numbers aren't settled. States at a charge of +3 and −3 aren't counted, since the whole cell rearranged. If they are counted, then by r²SCAN's own states, at +3, +2, +1, 0, −1, −2 and −3, (−2/−3) lies 1.64 eV below the conduction-band bottom, and the uncounted state at a charge of +3 misses being stable by 1.39 eV. A carrier in a wide orbital is counted from its band edge there, and moves with it from r²SCAN to HSE06. The energy of so spread a hole depends on the cell. At its one k-point, the perfect crystal's highest filled level lies 0.10 eV below the valence-band top."], "on_the_method": {"known_error": "This sort of defect wasn't checked systematically, but donors' levels deeper than 0.1 eV were 0.4 eV from measured ones on average, and anion vacancies' 0.6 eV; formation energies were 0.5 eV off for Schottky and Frenkel pairs, nearly all in halides, and a like calculation of neutral oxygen vacancies was 0.8 eV off."}}, "run_times": {"this_property": ["Our DFT code, r²SCAN single point (12 atoms, 49 k-points): 4 s on 4 vCPUs (AMD EPYC).", "Our DFT code, HSE06 single point (12 atoms, 36 k-points): 21 s on 16 vCPUs (AMD EPYC).", "Our DFT code, r²SCAN single point with band energies (12 atoms, 108 k-points, bands at 4 k-points): 11 s on 4 vCPUs (AMD EPYC).", "Our DFT code, r²SCAN DFPT Γ-point phonons, permittivity and Born charges with their ground state (12 atoms, 49 k-points, further k-points of its own for the field's response): 29 s on 16 vCPUs (AMD EPYC).", "pydefect, finite-size charge corrections, 35 runs: 2 to 3 s each on 4 vCPUs, summing to 79 s.", "Its runs, timed or not, include those on the perfect crystal, and any on an element, but not those behind its hull of competing phases."]}}